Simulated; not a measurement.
{"material": "amorphous SiO₂/largely crystalline HfO₂ with an oxide layer of 75% Zr and 25% B", "family": "dipole layers between amorphous silica and largely crystalline hafnia", "design": {"dopant": "B", "codopant": "Zr", "share": 75}, "added_cations_1e14_per_cm2": {"B": 1.81, "Zr": 5.44}, "method": "Learned potentials made this structure. NEP89 quenched the two films, and PET-MAD relaxed them, and then, with every mass set to 25 u, melted the middle of the stack at 5000 K, held it at 3200 K for 4.5 ps, cooled it to 1400 K in 9 ps and then to 100 K, and relaxed it. r²SCAN at 500 eV (PAW, Γ point, dipole correction) then relaxed it for up to 12 steps, towards 0.12 eV/Å. Atoms tagged 0 stayed where the potentials put them, and those tagged 2 moved as one body. The undoped stacks' and crystalline oxides' values were calculated beforehand in the DFT code, with the same PAW files. A threshold shift is the vacuum step of a blank, which is the same stack with a layer of HfO₂, less this stack's.", "check_against_measurements": "This method missed its check: for six elements, differences between mean shifts were 0.32 V off, where 0.25 was allowed and predicting no change gives 0.44. That supports a large change's direction, and not its size. The other quantities are unchecked. No measured shift was compared for B. No measured shift was compared for Zr.", "limits": "There is no silicon channel, gate metal or fixed charge, and the layer was put at the interface by hand. The potentials have no explicit long-range electrostatics. PET-MAD's energies favour large dipoles more than r²SCAN's do, so it probably exaggerates differences between layers. The slab's free faces can set its gap. The melt's height is fixed by an assumed volume for each oxide, which the added thickness mostly repeats.", "note": "This is one small glass. Its step scatters from glass to glass by 0.6 to 1.2 V, depending on the layer, so only the mean of many is a prediction. A state's shares are as the DFT code divides it among the atoms, and another division would give other shares.", "zero_of_the_shifts": "The blank only adds HfO₂ to HfO₂, which should shift nothing, yet its vacuum step lies 0.26 ± 0.05 V from that of the stack with no layer, for an unknown cause. So the zero of these shifts is unsure by about that much, and those from the blank were mostly more negative than the measured ones. This layer's mean shift is negative from the blank and positive from the stack with no layer, so the calculation doesn't show which way it moves a threshold.", "threshold_shift_of_all_cells_V": {"mean": -0.106, "standard_error": 0.074, "cells": 128, "mean_from_the_stack_with_no_layer": 0.158}, "r2SCAN": {"vacuum_step_hafnia_less_silica_eV": -1.263, "slab_gap_eV": 4.106, "highest_filled_state_shares": {"Si": 0.01, "O": 0.94, "Hf": 0.03, "B": 0.0, "Zr": 0.02}, "lowest_empty_state_shares": {"Si": 0.02, "O": 0.34, "Hf": 0.15, "B": 0.01, "Zr": 0.48}, "threshold_shift_V": -0.353, "largest_force_left_eV_per_angstrom": 0.384, "dopants": {"B": {"effective_coordination_number": 2.96, "oxygen_bond_angstrom": 1.377, "share_of_its_oxygens_on_Si": 0.33, "share_of_its_oxygens_on_Hf": 0.67}, "Zr": {"effective_coordination_number": 4.63, "oxygen_bond_angstrom": 2.042, "share_of_its_oxygens_on_Si": 0.64, "share_of_its_oxygens_on_Hf": 0.32}}, "Si_O_Si_bridges": 39, "oxygens_on_one_Si": 18, "O_O_bonds": 0}, "structure_from_the_learned_potentials": {"cell_angstrom": [10.5, 10.5, 29.0], "elements": "Si O Si O O O O O O Si O O O O Si Si O Si O Si O O O O Si O Si Si O O Si O O Si Si Si O O O Si O Si O O O Si Si Si Si O O O O O O O O O O O Si Si O O Si O O Si O O O O Hf O O O O O O O O O O O Hf Hf Hf O Hf O O O O O Hf Hf O O Hf O Hf O O O Hf O O O O Hf Hf O O Hf O O O O Hf Hf O O Hf Hf O O Hf O O Hf O O O Hf Hf O O O Hf O Hf O Hf O O B Zr Zr O O O O O O O Zr Zr O O O O O Zr B O Zr O", "tags": "11101010110010101110000110000110000010011010110111100110111000100001110011112122211211121222111221212222121122212221211121121112211112211221222211111111111111111111111", "positions_angstrom": [[6.23, 9.7, 10.797], [10.253, 1.119, 10.262], [2.218, 7.383, 13.508], [9.895, 1.526, 6.175], [5.489, 9.186, 14.806], [2.95, 8.216, 5.453], [1.425, 7.492, 12.096], [3.954, 6.67, 8.877], [3.667, 4.554, 15.91], [10.028, 0.691, 11.835], [7.539, 0.433, 5.406], [5.524, 9.154, 5.378], [9.999, 3.61, 14.191], [8.316, 4.594, 7.818], [8.485, 6.878, 13.392], [4.426, 3.384, 8.7], [6.504, 2.759, 11.804], [6.979, 5.29, 8.572], [1.966, 2.498, 10.33], [0.412, 2.685, 6.718], [1.203, 8.597, 7.364], [1.874, 0.763, 8.342], [1.94, 2.366, 6.301], [6.382, 6.776, 8.078], [6.697, 3.7, 15.704], [10.326, 4.081, 6.153], [7.068, 9.426, 5.848], [8.041, 10.284, 8.447], [0.317, 2.795, 8.346], [5.498, 8.523, 9.954], [0.853, 2.974, 13.524], [9.375, 7.399, 7.398], [2.1, 6.208, 6.947], [9.219, 7.242, 5.781], [4.06, 9.236, 6.107], [2.875, 1.327, 7.152], [1.412, 4.098, 12.455], [3.12, 4.274, 8.372], [8.546, 5.795, 5.456], [9.736, 4.81, 15.224], [6.665, 9.206, 12.254], [1.636, 7.568, 6.174], [7.468, 5.758, 12.978], [5.764, 4.244, 8.347], [7.148, 5.348, 10.174], [5.084, 2.021, 11.514], [8.265, 1.59, 6.283], [5.118, 7.758, 8.578], [0.094, 8.173, 11.392], [4.478, 3.026, 10.27], [7.578, 10.093, 9.953], [0.289, 7.352, 5.248], [3.415, 0.221, 6.108], [0.502, 5.09, 16.198], [3.547, 8.353, 13.594], [9.588, 9.929, 8.112], [2.094, 3.509, 17.996], [5.275, 0.524, 10.937], [9.282, 7.516, 12.138], [7.849, 1.303, 7.862], [10.303, 8.498, 8.161], [2.657, 5.803, 8.422], [1.722, 5.708, 9.742], [7.112, 9.356, 7.48], [8.732, 4.411, 6.274], [4.313, 8.902, 7.658], [8.168, 8.371, 5.246], [0.965, 1.721, 9.361], [0.441, 1.625, 12.774], [10.5, 8.071, 9.758], [4.19, 2.051, 7.798], [7.878, 3.098, 5.782], [4.197, 10.011, 18.569], [7.245, 10.364, 16.127], [7.792, 8.56, 19.684], [9.432, 9.775, 14.322], [0.729, 4.328, 23.753], [4.286, 3.287, 19.728], [4.23, 4.328, 23.753], [0.73, 9.577, 23.753], [9.482, 1.919, 21.744], [4.48, 0.732, 20.088], [0.612, 3.376, 20.015], [7.73, 9.576, 23.752], [6.537, 7.998, 16.286], [2.554, 7.33, 19.631], [5.926, 7.31, 19.597], [4.231, 9.576, 23.753], [0.988, 10.169, 18.373], [5.981, 9.894, 21.933], [5.978, 1.921, 21.744], [9.481, 9.893, 21.932], [7.614, 5.996, 20.06], [6.491, 6.514, 17.708], [0.637, 4.716, 18.413], [2.479, 8.426, 23.324], [4.227, 7.136, 23.691], [0.497, 8.574, 19.509], [9.481, 3.177, 23.326], [9.438, 6.09, 18.154], [4.231, 5.762, 22.223], [7.732, 4.327, 23.754], [7.733, 7.135, 23.694], [4.232, 1.887, 23.7], [9.45, 7.339, 19.685], [2.48, 4.646, 21.935], [0.75, 0.87, 20.071], [2.072, 2.85, 14.546], [9.481, 4.641, 21.931], [5.981, 3.176, 23.326], [9.481, 8.426, 23.324], [7.657, 0.778, 20.035], [0.73, 7.135, 23.697], [4.232, 0.514, 22.228], [2.474, 7.172, 21.739], [4.256, 6.147, 20.011], [0.731, 1.886, 23.699], [5.864, 8.981, 17.939], [7.806, 4.811, 18.286], [7.796, 10.065, 18.344], [2.482, 1.924, 21.745], [4.089, 2.266, 12.732], [9.484, 2.155, 19.627], [2.48, 3.178, 23.328], [9.509, 0.59, 18.222], [9.444, 3.516, 18.067], [2.466, 2.427, 19.559], [5.982, 4.644, 21.935], [5.981, 7.17, 21.741], [5.908, 2.285, 19.671], [8.472, 8.422, 17.058], [0.744, 6.062, 20.116], [7.612, 3.356, 19.733], [7.732, 0.511, 22.226], [0.73, 5.763, 22.223], [0.541, 9.676, 16.552], [2.115, 6.253, 17.998], [7.73, 1.885, 23.695], [0.732, 0.514, 22.226], [9.594, 6.28, 14.458], [7.733, 5.761, 22.224], [9.484, 7.169, 21.741], [5.98, 8.427, 23.323], [2.482, 9.898, 21.936], [8.19, 4.532, 15.812], [4.42, 8.349, 14.655], [3.687, 3.946, 13.991], [10.002, 8.448, 15.584], [5.806, 4.138, 14.433], [4.354, 7.422, 15.716], [6.836, 2.045, 15.525], [4.316, 8.597, 19.969], [2.712, 5.877, 13.902], [0.167, 9.702, 11.845], [4.276, 4.925, 12.024], [6.283, 4.713, 11.844], [2.542, 4.275, 10.906], [2.635, 8.834, 18.185], [2.666, 0.862, 18.206], [7.741, 7.919, 14.457], [1.366, 7.677, 14.874], [6.32, 3.839, 17.272], [2.608, 6.084, 16.063], [6.683, 1.067, 16.457], [6.181, 1.109, 17.779], [7.583, 10.107, 13.791], [8.504, 0.721, 12.396]]}, "structure_after_r2SCAN": {"cell_angstrom": [10.5, 10.5, 29.0], "elements": "Si O Si O O O O O O Si O O O O Si Si O Si O Si O O O O Si O Si Si O O Si O O Si Si Si O O O Si O Si O O O Si Si Si Si O O O O O O O O O O O Si Si O O Si O O Si O O O O Hf O O O O O O O O O O O Hf Hf Hf O Hf O O O O O Hf Hf O O Hf O Hf O O O Hf O O O O Hf Hf O O Hf O O O O Hf Hf O O Hf Hf O O Hf O O Hf O O O Hf Hf O O O Hf O Hf O Hf O O B Zr Zr O O O O O O O Zr Zr O O O O O Zr B O Zr O", "tags": "11101010110010101110000110000110000010011010110111100110111000100001110011112122211211121222111221212222121122212221211121121112211112211221222211111111111111111111111", "positions_angstrom": [[6.212, 9.721, 10.742], [10.288, 1.122, 10.26], [2.262, 7.396, 13.552], [9.895, 1.526, 6.175], [5.428, 9.372, 14.715], [2.95, 8.216, 5.453], [1.408, 7.443, 12.16], [3.954, 6.67, 8.877], [4.007, 4.451, 15.765], [10.153, 0.704, 11.832], [7.539, 0.433, 5.406], [5.524, 9.154, 5.378], [10.094, 3.77, 14.141], [8.316, 4.594, 7.818], [8.578, 6.988, 13.317], [4.426, 3.384, 8.7], [6.572, 2.825, 11.677], [6.976, 5.297, 8.58], [1.959, 2.525, 10.342], [0.412, 2.685, 6.718], [1.203, 8.597, 7.364], [1.874, 0.763, 8.342], [1.94, 2.366, 6.301], [6.373, 6.771, 8.046], [6.775, 4.086, 15.51], [10.326, 4.081, 6.153], [7.068, 9.426, 5.848], [8.041, 10.284, 8.447], [0.317, 2.795, 8.346], [5.486, 8.533, 9.923], [0.925, 3.018, 13.562], [9.375, 7.399, 7.398], [2.1, 6.208, 6.947], [9.219, 7.242, 5.781], [4.06, 9.236, 6.107], [2.875, 1.327, 7.152], [1.629, 4.083, 12.519], [3.12, 4.274, 8.372], [8.546, 5.795, 5.456], [9.854, 5.049, 15.09], [6.617, 9.235, 12.201], [1.636, 7.568, 6.174], [7.923, 5.644, 12.801], [5.764, 4.244, 8.347], [7.108, 5.398, 10.176], [5.162, 2.057, 11.462], [8.265, 1.59, 6.283], [5.119, 7.75, 8.56], [0.169, 8.233, 11.389], [4.438, 3.007, 10.261], [7.589, 10.093, 9.949], [0.289, 7.352, 5.248], [3.415, 0.221, 6.108], [0.625, 5.282, 16.062], [3.622, 8.317, 13.476], [9.588, 9.929, 8.112], [2.425, 4.463, 17.808], [5.298, 0.571, 10.847], [9.259, 7.726, 12.045], [7.849, 1.303, 7.862], [10.303, 8.498, 8.161], [2.657, 5.803, 8.422], [1.711, 5.722, 9.726], [7.112, 9.356, 7.48], [8.732, 4.411, 6.274], [4.313, 8.902, 7.658], [8.168, 8.371, 5.246], [0.986, 1.735, 9.358], [0.48, 1.692, 12.797], [10.562, 8.112, 9.755], [4.19, 2.051, 7.798], [7.878, 3.098, 5.782], [4.285, 10.635, 18.252], [7.278, 10.742, 15.793], [7.814, 9.172, 19.492], [9.433, 9.463, 14.225], [0.783, 4.967, 23.444], [4.439, 3.933, 19.496], [4.284, 4.968, 23.444], [0.784, 10.217, 23.445], [9.536, 2.558, 21.435], [4.504, 1.389, 19.763], [0.768, 3.91, 19.684], [7.784, 10.216, 23.444], [6.542, 8.266, 16.107], [2.575, 7.998, 19.305], [5.942, 7.909, 19.339], [4.285, 10.216, 23.444], [1.05, 10.816, 18.015], [6.035, 10.534, 21.625], [6.032, 2.56, 21.435], [9.535, 10.533, 21.624], [7.731, 6.603, 19.773], [6.501, 6.892, 17.55], [0.673, 5.321, 18.237], [2.533, 9.066, 23.015], [4.281, 7.776, 23.382], [0.502, 9.18, 19.094], [9.535, 3.816, 23.017], [9.527, 6.65, 17.804], [4.285, 6.401, 21.914], [7.786, 4.967, 23.445], [7.787, 7.775, 23.385], [4.286, 2.526, 23.392], [9.459, 7.95, 19.357], [2.534, 5.285, 21.626], [0.778, 1.424, 19.771], [2.123, 2.858, 14.603], [9.535, 5.28, 21.622], [6.035, 3.816, 23.018], [9.535, 9.065, 23.016], [7.71, 1.381, 19.71], [0.784, 7.774, 23.389], [4.286, 1.154, 21.919], [2.528, 7.812, 21.431], [4.264, 6.781, 19.698], [0.785, 2.526, 23.39], [5.907, 9.417, 17.698], [7.882, 5.336, 18.065], [7.846, 10.558, 18.046], [2.536, 2.564, 21.437], [4.261, 2.244, 12.766], [9.55, 2.67, 19.342], [2.534, 3.818, 23.019], [9.533, 1.149, 17.898], [9.529, 4.064, 17.871], [2.644, 3.073, 19.271], [6.036, 5.284, 21.627], [6.035, 7.809, 21.433], [6.019, 2.872, 19.312], [8.533, 8.877, 16.957], [0.752, 6.698, 19.832], [7.692, 3.95, 19.534], [7.786, 1.151, 21.917], [0.784, 6.403, 21.915], [0.584, 10.213, 16.222], [2.064, 6.967, 17.691], [7.784, 2.525, 23.387], [0.786, 1.153, 21.918], [9.768, 6.533, 14.364], [7.787, 6.4, 21.915], [9.538, 7.809, 21.433], [6.034, 9.066, 23.015], [2.536, 10.537, 21.628], [8.276, 4.883, 15.648], [4.463, 8.404, 14.553], [3.72, 3.937, 13.88], [10.275, 8.594, 15.692], [5.961, 4.496, 14.168], [4.498, 7.467, 15.607], [6.899, 2.463, 15.288], [4.354, 9.244, 19.677], [2.734, 5.883, 13.995], [0.382, 9.759, 11.845], [4.304, 4.93, 11.966], [6.389, 4.77, 11.94], [2.588, 4.31, 10.856], [2.694, 9.526, 17.896], [2.72, 1.559, 17.891], [7.539, 7.825, 14.304], [1.54, 7.818, 14.94], [6.435, 4.213, 17.112], [2.826, 5.929, 16.105], [6.721, 1.442, 16.138], [6.189, 1.498, 17.453], [7.66, 10.07, 13.665], [8.623, 0.689, 12.375]]}, "run_times": ["melt and quench of 2 cells with the learned potential PET-MAD, 64 runs (167 atoms): 2,121 to 6,222 s each on 4 vCPUs (AMD EPYC, Intel Xeon).", "r²SCAN relaxation, 128 runs (167 atoms): 126 to 1,137 s each on 16 vCPUs (AMD EPYC, Intel Xeon).", "HSE06 single point, 4 runs (167 atoms): 639 to 1,405 s each on 16 vCPUs (AMD EPYC, Intel Xeon)."]}